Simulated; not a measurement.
{"formula": "Sr5Zn4In", "space_group": "P4/mmm", "property": "Bader charges", "method": {"name": "r²SCAN, with Bader's analysis of the density", "program": "our DFT code", "known_error": "In our tests on over 100 crystals, our DFT code's and VASP's mean charges of an element differed by 0.01 e in the median, and by about 0.3 e at most, in perchlorates, where our DFT code's match a calculation with all the electrons."}, "notes": ["A Bader charge is not an oxidation state: in a salt it's usually smaller, and in an alloy it also counts how the atoms share the space.", "Our own script averages the atoms' charges, and gives any maximum of the density on a bond between two like atoms of a non-metal or metalloid to those atoms.", "Electrons between the atoms, as in an electride, count as an atom's unless the density has a maximum there."], "structure": {"cell": {"a": 3.908, "c": 19.739}, "sites": [["Sr", "1a", 0, 0, 0], ["Sr", "2g", 0, 0, 0.1966], ["Sr", "2g", 0, 0, 0.3922], ["Zn", "2h", 0.5, 0.5, 0.0972], ["Zn", "2h", 0.5, 0.5, 0.2948], ["In", "1d", 0.5, 0.5, 0.5]], "relaxed_in": "r²SCAN", "starting_structure": "a calculated one from the Alexandria database"}, "values": {"mean_charges_e": {"Sr": 1.24, "Zn": -1.23, "In": -1.3}, "mean_basin_volumes_Å3": {"Sr": 22.1, "Zn": 36.8, "In": 43.8}}, "ground_state": {"method": "r²SCAN", "program": "our DFT code", "energy_above_hull_meV_per_atom": 51, "magnetic_order": "none"}, "run_times": {"this_property": ["Our DFT code, r²SCAN single point with Bader charges (10 atoms, 324 k-points): 28 s on 4 vCPUs (AMD EPYC)."]}}